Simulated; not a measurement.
{"formula": "PrOF", "space_group": "R-3m", "property": "band gap", "method": {"name": "HSE06, without phonons or spin–orbit coupling", "program": "our DFT code", "known_error": "In our tests on crystals other than halides to which it gave 4 to 6 eV, HSE06 missed 14 measured band gaps by 0.4 eV on average, nearly always too narrow, and 28 edges of absorption by as much, either way."}, "notes": ["HSE06's band edges were sought on its k-mesh, at points where the ground state's bands lie at or near their edges, and where its own levels pointed to a narrower gap. So a place that symmetry doesn't fix is usually taken from those bands, and is only rough.", "Real 4f levels can lie within the gap, and absorb light below it.", "Coordinates of k are in the reciprocal axes of the conventional cell.", "The remaining notes are on the crystal's structure and ground state.", "Pr is calculated as trivalent, with its 4f electrons held in the core, so their moment and levels are left out. Its PAW file is pslibrary's, regenerated with an added f projector that was set by agreement with VASP.", "Pr's filled 4f level can really lie above the anions' bands, and narrow the gap greatly. Pr₂O₃'s measured optical gap is 3.9 eV (quoted by Boust et al., arXiv:2110.00400), while in our test HSE06 gave 5.3 with Pr's 4f shell frozen."], "values": {"band_gap_eV": 5.92, "gap_type": "direct", "valence_top_at": "near k = (0.34, 0.33, 0.03)", "conduction_bottom_at": "near k = (0.34, 0.33, 0.03)", "least_direct_gap_eV": 5.92}, "structure": {"cell": {"a": 4.009, "c": 19.956}, "sites": [["Pr", "6c", 0, 0, 0.2421], ["O", "6c", 0, 0, 0.1217], ["F", "6c", 0, 0, 0.3698]], "relaxed_in": "r²SCAN", "starting_structure": "a calculated one from the Materials Project"}, "ground_state": {"method": "r²SCAN", "program": "our DFT code", "energy_above_hull_meV_per_atom": 0, "band_gap_eV": 4.84, "magnetic_order_without_4f_moments": "none"}, "run_times": {"this_property": ["Our DFT code, HSE06 single point with band energies (6 atoms, 64 k-points, bands at 3 k-points): 19 s on 16 vCPUs (AMD EPYC)."]}}